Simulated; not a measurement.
{"formula": "Cs2CdMnCl6", "space_group": "Fm-3m", "property": "electric field gradients and quadrupole couplings", "method": {"name": "r²SCAN+U+rVV10 (U = 1.7 eV on Mn)", "program": "dft", "known_error": "In our tests on 74 crystals, none a known magnet or with a U, 83 quadrupole couplings lay typically 10% from the measured ones, but small ones can be far off, and in four salts with nearly degenerate d orbitals Fe's Mössbauer splittings were mostly 1.6 to 3 times too large."}, "notes": ["The gradients are for atoms at rest. Vzz is the tensor's principal value of largest size. A coupling is the size of eQVzz/h, for the isotope's tabulated quadrupole moment Q (Stone, IAEA, INDC(NDS)-0833, 2021).", "The gradients are those of the magnetic state, whose order, uneven filling of the orbitals or slight distortion can give a site a gradient or an asymmetry that the structure's symmetry forbids. Where it makes a site's atoms differ, the largest is given. An NQR line leaves out the hyperfine field of that order, which would split it.", "The remaining notes are on the crystal's structure and ground state.", "In our tests on five chlorides and bromides, the gap in r²SCAN with a U was up to 1.5 eV too narrow.", "r²SCAN+U+rVV10 can choose the wrong magnetic order, or give one to a crystal that really has none."], "values": {"sites": {"Cs": {"Vzz_1e21_V_per_m2": 0.0}, "Cd": {"Vzz_1e21_V_per_m2": 0.021, "asymmetry": 0.0}, "Mn": {"Vzz_1e21_V_per_m2": 0.02, "asymmetry": 0.0, "isotope": "55Mn", "quadrupole_coupling_size_MHz": 0.159, "highest_NQR_line_MHz": 0.048}, "Cl": {"Vzz_1e21_V_per_m2": 11.5, "asymmetry": 0.0, "Vzz_axis": "along ⟨100⟩ (along its bonds to Cd and Mn)", "isotope": "35Cl", "quadrupole_coupling_size_MHz": 22.7, "highest_NQR_line_MHz": 11.3}}}, "structure": {"cell": {"a": 10.301}, "sites": [["Cs", "8c", 0.25, 0.25, 0.25], ["Cd", "4a", 0, 0, 0], ["Mn", "4b", 0.5, 0.5, 0.5], ["Cl", "24e", 0.2542, 0, 0]], "relaxed_in": "r²SCAN+U+rVV10 (U = 1.7 eV on Mn)", "starting_structure": "a calculated one from the Alexandria database"}, "ground_state": {"method": "r²SCAN+U+rVV10", "program": "dft", "energy_above_hull_meV_per_atom": 2, "magnetic_order": "antiferromagnetic"}, "notes_on_the_results": {"notes": ["Among the atoms of Cl, Vzz lies along 3 different directions.", "By Löwdin's projections, Cl's p orbital along the axis of Vzz holds 1.80 electrons, and the two across it 1.89 each on average. These counts move charge from anions to cations, so they compare only between sites with like neighbours, and to about 0.03 electron. In our tests an imbalance of under 0.2 electron followed the gradient poorly."]}, "run_times": {"this_property": ["r²SCAN+U+rVV10 single point with electric field gradients (20 atoms, 108 k-points, spin-polarised): 40 s on 16 vCPUs (Intel Xeon).", "r²SCAN+U+rVV10 single point (20 atoms, 108 k-points, spin-polarised): 37 s on 16 vCPUs (Intel Xeon).", "Together these used 21 vCPU-minutes."]}}